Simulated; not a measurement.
{"formula": "CaGa2Br6", "space_group": "R3", "property": "spin–orbit splittings at the band edges", "method": {"name": "r²SCAN with spin–orbit coupling", "program": "dft", "known_error": "In our tests on 11 semiconductors with no atom heavier than tellurium, r²SCAN's split-off energies were typically 5% under the measured ones (in Carrier and Wei, arXiv:cond-mat/0403409), while its gaps are usually too narrow, and its spin splittings have had only one test against measurement (Sakano et al., arXiv:1205.3005)."}, "notes": ["The bands, and so the gap, were made self-consistent with spin–orbit coupling, with no atom moved.", "Coordinates of k are in the reciprocal axes of the conventional cell.", "The remaining notes are on the crystal's structure and ground state.", "The gap of a halide in r²SCAN+rVV10 is typically 25 to 35% too narrow, by our tests."], "values": {"r²SCAN_gap_without_the_coupling_eV": 3.51, "r²SCAN_gap_with_the_coupling_eV": 3.49, "valence_top_at": "near k = (0, 0.42, 1.21)", "conduction_bottom_at": "zone-boundary point k = (0, 0, 1.5)", "valence_spin_splitting_meV": 15, "valence_spin_splitting_coefficient_α_eV_Å": 0.09, "conduction_spin_splitting_meV": 0, "conduction_spin_splitting_coefficient_α_eV_Å": "under 0.05"}, "structure": {"cell": {"a": 6.788, "c": 21.608}, "sites": [["Ca", "3a", 0, 0, 0], ["Ga", "3a", 0, 0, 0.2784], ["Ga", "3a", 0, 0, 0.3876], ["Br", "9b", 0.009, 0.3276, 0.0916], ["Br", "9b", 0.0087, 0.6822, 0.9082]], "relaxed_in": "r²SCAN+rVV10", "starting_structure": "a guess, made by putting other elements into a known structure and scaling its cell"}, "ground_state": {"method": "r²SCAN+rVV10", "program": "dft", "energy_above_hull_meV_per_atom": 5, "magnetic_order": "none"}, "notes_on_the_results": {"notes": ["Without the coupling, neither edge is a threefold level that lies clear of the other bands, so no split-off energy is given.", "Spins at the valence edge: the band's two branches lie 15 meV apart. The edge lies 0.108 Å⁻¹ from the zone-boundary point k = (0, 0.5, 1), where time reversal makes them meet, and 4.0 meV higher than the band there. Near that point they part by 2αk, with a linear coefficient α of 0.09 eV Å roughly along [2 3 0], under 0.05 roughly along [1 0 0], and next to nothing at right angles to both. The spins point towards the point or away from it, in a radial pattern, one way where k lies roughly along [1 2 0] and the other way where it lies across that. Their component along any one axis makes up at most 88% of their squared length, with each direction of k weighted by its splitting squared. The points that are equivalent to it, or nearly, have other axes, and over them all the share is 48%. Rashba's pattern makes up 6% of the spins' squared length, with the same weights.", "Spins at the conduction edge: the band's two branches lie within 1 meV of each other. Near the zone-boundary point k = (0, 0, 1.5) they have no splitting that is linear in k, or one with a coefficient under 0.05 eV Å. The fit gives about 0.020, which is too small to be resolved here."]}, "run_times": {"this_property": ["r²SCAN single point, 2 runs (9 atoms): 9 s (50 k-points) and 14 s (196 k-points) on 4 vCPUs (Intel Xeon).", "r²SCAN single point with band energies, 2 runs (9 atoms, 50 k-points): 10 s (bands at 12 k-points) and 18 s (bands at 37 k-points) on 4 vCPUs (Intel Xeon).", "r²SCAN+SOC single point with band energies (9 atoms, 50 k-points, with a search for the band edges over many further k-points): 22 s on 16 vCPUs (Intel Xeon).", "Together these used 9.3 vCPU-minutes."]}}